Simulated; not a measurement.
{"formula": "Co2PuBr8", "space_group": "C2/m", "property": "effective masses", "method": {"name": "r²SCAN+U+rVV10 without spin–orbit coupling or phonons, as the bare bands' conductivity masses, averaged over each edge's carriers at 300 K", "program": "Our DFT code and BoltzTraP2 26.3.1", "known_error": "We have no test on magnets or on bands as narrow as its electrons', whose masses depend strongly on the functional and the U, and whose real carriers often hop as small polarons."}, "notes": ["A carrier's mass is the harmonic mean over directions.", "The distance to the next band is the least at one k-point, among the states within 0.1 eV of the edge.", "The moments are held in their order, which a real crystal may have lost at 300 K. Another order, even of nearly the same energy, can halve or double a heavy mass.", "Values are capped at 50 mₑ. A heavier mass is only rough, and the interpolation's noise can make it far too light.", "These masses can depend strongly on the U, and with the same U two codes differed by a quarter in one of our tests. Real carriers in such a crystal may hop as small polarons, which are left out.", "In reality an actinide's 5f bands are much changed by spin–orbit coupling and by correlation, which are left out, so the figures for any edge that is made of them are only a rough guide.", "The remaining notes are on the crystal's structure and ground state.", "A partly filled 5f shell has several states in r²SCAN, and a calculation can end in one that is up to 0.1 eV per atom above the lowest, with another gap and another ranking of the magnetic orders.", "r²SCAN puts the filled 5f levels of plutonium too high and the empty ones too low, so the real gap may be much wider than r²SCAN's, as it was by 1.5 to 2 eV in our tests of three dioxides.", "r²SCAN+U+rVV10 can choose the wrong magnetic order, or give one to a crystal that really has none."], "caution": "Some of these results are doubtful; see the notes after them.", "structure": {"cell": {"a": 13.652, "b": 7.788, "c": 6.445, "beta": 92.04}, "sites": [["Co", "4i", 0.1753, 0, 0.621], ["Pu", "2a", 0, 0, 0], ["Br", "4i", 0.1734, 0, 0.2411], ["Br", "4i", 0.339, 0, 0.7247], ["Br", "8j", 0.0826, 0.2465, 0.7505]], "relaxed_in": "r²SCAN+U+rVV10 (U = 2.3 eV on Co)", "starting_structure": "a calculated one from the Alexandria database"}, "values": {"electron_mass_mₑ": "over 50", "electron_masses_by_direction_mₑ": {"along c": "over 50", "along b": "over 50", "normal to the bc plane": "over 50"}, "electron_density_of_states_mass_mₑ": 15, "effective_density_of_conduction_states_at_300_K_per_cm3": 1.4e+21, "distance_to_the_next_conduction_band_of_its_spin_eV": 0.16, "hole_mass_mₑ": 2.3, "hole_masses_by_direction_mₑ": {"along b": 0.89, "at 2° from the normal to the bc plane": 5.9, "at 2° from c": 39}, "hole_density_of_states_mass_mₑ": 3.8, "effective_density_of_valence_states_at_300_K_per_cm3": 1.9e+20, "distance_to_the_next_valence_band_of_its_spin_eV": 0.0}, "ground_state": {"method": "r²SCAN+U+rVV10", "program": "our DFT code", "energy_above_hull_meV_per_atom": 103, "magnetic_order": "antiferromagnetic"}, "repeats": [{"of": "a calculation of effective masses", "report": ["Carrier masses, on the structure that our DFT code relaxed, by BoltzTraP2 on VASP's bands in r²SCAN+U+rVV10 without spin–orbit coupling, whose gap is 0.43 eV. They are averaged over the carriers in all of a band edge's valleys at 300 K, with one relaxation time.", "Electrons: 18.2 mₑ along c, 85 along b and 370 normal to the bc plane, with a harmonic mean of 43.3. Their density-of-states mass, with all bands and valleys, is 11.0 mₑ. At the edge's own wavevector, the next band of its spin lies 0.22 eV higher. Among the states within 0.1 eV of the edge, that vertical distance falls to about 0.08 eV.", "Holes: 0.93 mₑ along b, 7.39 at 2° from [101] and 55 at 26° from c, with a harmonic mean of 2.44. Their density-of-states mass, with all bands and valleys, is 4.48 mₑ. At the edge's own wavevector, the next band of its spin lies 0.13 eV lower. Among the states within 0.1 eV of the edge, that vertical distance falls to zero.", "A mass over 50 mₑ is only rough, and the interpolation's noise can make it far too light.", "The magnetic cell is twice as large as the crystal's primitive cell. That folds the bands, so the next band can be the same one, brought from another wavevector.", "Each run chooses its own uniform k-mesh, which here has 80 points, so part of any difference from another run may be the mesh's.", "These masses can depend strongly on the U, and with the same U two codes differed by a quarter in one of our tests. Real carriers in such a crystal may hop as small polarons, which are left out.", "In reality an actinide's 5f bands are much changed by spin–orbit coupling and by correlation, which are left out, so the figures for any edge that is made of them are only a rough guide.", "VASP can't search for the lowest filling of the d orbitals, so it was started from the one that our DFT code found, and kept that."], "run_times": {"this_calculation": ["Our DFT code, r²SCAN+U+rVV10 single point, 3 runs (22 atoms, spin-polarised): from 84 s to 2.2 min (both of those: 18 k-points) on 16 vCPUs (Intel Xeon), summing to 5.2 min.", "Our DFT code, r²SCAN+U+rVV10 single point, 2 runs (22 atoms, 8 k-points, spin-polarised, light settings): 2.3 to 2.6 min each on 4 vCPUs (Intel Xeon).", "Our DFT code, r²SCAN+U+rVV10 search for the lowest filling of the orbitals, 2 runs (22 atoms, 4 k-points, spin-polarised, light settings): 2.0 to 2.2 min each on 4 vCPUs (Intel Xeon).", "BoltzTraP2, band interpolation and Boltzmann transport (22 atoms, 24 bands, 443 irreducible k-points): 7 s on 4 vCPUs (AMD EPYC)."]}}], "notes_on_the_results": {"notes": ["Electrons: 75 mₑ along c, 140 along b and 1100 normal to the bc plane, with a harmonic mean of 140. Their density-of-states mass, with all bands and valleys, is 14.8 mₑ. At the edge's own wavevector, the next band of its spin lies 0.22 eV higher. Among the states within 0.1 eV of the edge, that vertical distance falls to about 0.16 eV.", "The gap of these bands, 0.38 eV, is well under HSE06's, 1.13, so their edges may be other states than the real ones, or have other shapes.", "The real crystal may be a metal, without these band edges.", "The magnetic cell is twice as large as the crystal's primitive cell. That folds the bands, so the next band can be the same one, brought from another wavevector.", "The remaining notes are on the crystal's structure and ground state.", "The crystal's relaxation moved far from the starting structure.", "The ground state's moments on plutonium are the spins alone, without the orbital moments that spin–orbit coupling brings. The real moments on plutonium, and their order, may be quite different, or they may vanish."]}, "run_times": {"this_property": ["Our DFT code, r²SCAN+U+rVV10 single point with band energies, 5 runs (22 atoms, 64 k-points, spin-polarised): from 3.1 min (bands at 28 k-points) to 7.2 min (bands at 320 k-points) on 16 vCPUs (Intel Xeon), summing to 28 min.", "BoltzTraP2, band interpolation and Boltzmann transport (22 atoms, 22 bands, 438 irreducible k-points): 7 s on 4 vCPUs (AMD EPYC).", "Together these used 7.5 vCPU-hours."]}}